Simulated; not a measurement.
{"property": "capture of carriers at a defect's level", "host": "zinc-blende GaAs", "formula": "GaAs", "space_group": "F-43m", "defect": "Sn on a site of Ga next to a vacancy of Ga", "symbol": "Sn_Ga–v_Ga", "level": "(0/-1)", "series": ["Capture at the levels of Sn_Ga–v_Ga in zinc-blende GaAs", "Capture at the (0/-1) level of Sn_Ga in zinc-blende GaAs, alone and with a neighbouring defect", "Capture at the (0/-1) level of v_Ga in zinc-blende GaAs, alone and with a neighbouring defect"], "method": "Every value is calculated by DFT, and not measured, in our plane-wave PAW DFT code. Each is under its method's name: the screened hybrid HSE06; DD-r²SCAN, which is r²SCAN with a share of 1/ε∞ = 0.086 of unscreened exact exchange; the middle-range hybrid HISS; or plain r²SCAN, whose gap is too narrow. The cell has 216 sites, on r²SCAN's lattice, with one mean-value k-point and smooth cutoffs centred on 300 eV (HSE06 and HISS) and 360 eV (DD-r²SCAN and r²SCAN). The defect's runs and the band edges take large frozen cores for As. Each charge's start came from a search of many sites, shapes and spins in r²SCAN and HSE06, on an earlier build. HSE06 relaxed those starts. To find two states that a downhill path joins, one charge's structure is then given the other charge and relaxed. Each method relaxed both states at those spins, and followed each along the line through the minima, with closed shells kept unpolarised. Lower electronic states were searched for at both minima's structures, and not at the other points. The points take a looser SCF tolerance than the default, which moved a test's energy by under 0.2 meV. Where the carrier leaves its orbital on the defect, the difference of the two curves is extended as a straight line. Levels have Kumagai and Oba's correction (Phys. Rev. B 89, 195205), and count from that method's own band edges. The ions beyond the cell are added, as a second vibration that a point charge displaces, to the relaxation energies, Huang–Rhys factors, light, barriers and cross-sections. Cross-sections follow Alkauskas, Yan and Van de Walle (Phys. Rev. B 90, 075202), on each method's anharmonic curves. All take HSE06's electron–phonon coupling with the bands within 26 meV of the edge, uncorrected for the cell's charge, and a point charge's Sommerfeld factor at HSE06's harmonic mean mass. That analysis is by our own code. There is no spin–orbit coupling, dispersion term, vibrational entropy or narrowing of the gap by vibrations.", "lab_check": {"result": "This kind missed most of the marks that were set before it was compared with measurements. Only its levels passed. The figures are HSE06's, mostly for Si, Ge and GaN, and no gate oxide or silicon nitride was checked.", "levels": "Passed in HSE06 and DD-r²SCAN, and missed in the other two. 55 of 57 were found, and missed by 0.13 eV on average (10% of the gap), and by up to 0.67. DD-r²SCAN's missed by 0.13, HISS's by 0.18 and r²SCAN's by 0.28. Differences within a host missed by 0.14 eV, which is 90% of their mean size, though those over 0.2 eV had the right sign in 93% of pairs. The only three in oxides (Ga₂O₃ and ZnO) were all about 0.4 eV too shallow (34 to 71% of their depth). HSE06's gaps of GaN and AlN are 8% too narrow, and the other hybrids' 5 to 16% too wide. Oxides' gaps may be further off.", "relaxation_energies": "Missed. 20 were too large by 0.17 eV on average (53% of the measured mean), as an offset and not a factor, and the other hybrids' were larger still. In GaN about 0.07 eV of that comes from how the measured ones are defined. Changes within a host were good to 28%, and those over 0.1 eV had the right sign in 96% of pairs. Ten phonon energies were 37% too low, largely as they leave out the ions beyond the cell.", "light": "Missed. All 16 energies were too low, by 0.45 eV on average (17%; DD-r²SCAN's missed by 12% and HISS's by 11%) and by up to 1.3 in ZnO, though changes over 0.2 eV within a host all had the right sign. Ten widths in GaN were within 11% on average, but their order was unreliable.", "cross_sections": "Missed badly. 30 of 44 got a value. The 16 that release under three times their relaxation energy were off by a median factor of 10, and by up to 10⁵. The other 14 were off by a median factor of about 6,000, and by up to 10¹⁰ or more, nearly all too low, as were all 7 at attractive centres.", "barriers": "Missed. The cross-sections' own had a value for only 11, which missed by 0.02 eV on average, or as much as their size. Of the 16 classical barriers on the curves, 8 were under 0.1 eV, and the rest were 0.12 to 2.3 eV. So a high barrier or a small cross-section here doesn't show that the real capture is slow."}, "known_error": "A random sample, of 69 levels of 25 defects, was repeated in HSE06 in a cell about twice as large, at one k-point. In gaps over 2 eV the levels moved by 0.3% of the gap on average, the relaxation energies by 1.5% of their mean and the barriers by 5% of theirs. In narrower gaps those were 1.3%, 7% and 27%, the last mostly in a few cases. Cross-sections typically moved under twofold, but at worst by over 10⁵ (in Ge). By the later, fuller set of those repeats, about one in nine distances between the minima, and one in seven Huang–Rhys factors, moved by 10% or more. Searching 26 crossings in all coordinates changed their barriers by about 20% of their mean, and lowered 5 by over 0.1 eV. In a small cell, VASP's HSE06 repeated 172 sums of the two relaxation energies to 0.3% of their mean in the wider gaps, and to 0.5% in the narrower. In one more it ended in another electronic state, and was 55% higher. A barrier that rests on an extended curve is rough. Searching 61 defects again, with three times the random moves, found a lower state at 7 of their 183 stable charges (4%).", "definitions": "Q is the mass-weighted distance along the straight line from the higher charge's minimum (x = 0) to the lower's (x = 1). A charge's relaxation energy is its energy at the other's structure above its own minimum. Its phonon energy is from the cell's curvature along Q about that minimum, and its Huang–Rhys factor counts the phonons in its relaxation. A barrier on the curves is the least classical energy at which the two states meet, with the carrier at its band's edge. Tunnelling or a crossing off the line can make a real activation energy far lower, and a repulsive centre's field adds to it. Marcus's is (released − λ)²/4λ, for the mean relaxation energy λ, where the two are within twofold. A capture is inverted if it releases more than the final charge's relaxation energy. Light's energies are vertical ones, between the level and that band's edge. They're given where they lie in the gap and both charges keep the carrier on the defect, and don't show that it glows. A width is at half height, for a Gaussian. It takes one vibration along the line for all those in the cell, and so is narrower than they would give wherever soft and stiff ones both take part. A cross-section is for direct capture by many phonons alone, into one final structure, and is the coefficient over √(3kT/m), with the density-of-states mass. It leaves out capture through excited or hydrogen-like states, other vibrations, Auger capture and light, so a real one can be far larger. The carrier is taken to be in its band, though many oxides trap holes by themselves. A host's atom between the sites, with an empty site beside it, has sometimes just swung aside by about 1 Å, with its bonds whole. A small v is a vacancy.", "notes_with_values_in_HSE06_unless_they_name_another_method": ["Some of these results are doubtful; see the notes after them."], "band_gap_eV": {"HSE06": 1.35, "DD-r²SCAN": 1.35, "HISS": 1.72, "r²SCAN": 0.96}, "level_above_valence_band_eV": {"HSE06": 0.3, "DD-r²SCAN": 0.33, "HISS": 0.47, "r²SCAN": 0.19}, "distance_between_the_minima_u½Å": {"HSE06": 3.26, "DD-r²SCAN": 3.2, "HISS": 3.88, "r²SCAN": 2.16}, "longest_move_of_an_atom_Å": {"HSE06": 0.17, "DD-r²SCAN": 0.18, "HISS": 0.32, "r²SCAN": 0.11}, "part_of_each_relaxation_energy_from_ions_beyond_the_cell_eV": 0.01, "states": [{"charge": 0, "net_spin_μB": 2, "structure_in_HSE06": "One Sn lies on a 4-fold site of Ga, with 4 As at 2.58 to 2.61 Å. A 4-fold site of Ga is empty, 3.90 Å from the Sn.", "relaxation_energy_eV": {"HSE06": 0.13, "DD-r²SCAN": 0.12, "HISS": 0.21, "r²SCAN": 0.08}, "phonon_energy_meV": {"HSE06": 9, "DD-r²SCAN": 9, "HISS": 12, "r²SCAN": 11}, "Huang_Rhys_factor": {"HSE06": 12.0, "DD-r²SCAN": 11.0, "HISS": 17.0, "r²SCAN": 6.1}}, {"charge": -1, "net_spin_μB": 1, "structure_in_HSE06": "One Sn lies on a 4-fold site of Ga, with 4 As at 2.58 to 2.61 Å. A 4-fold site of Ga is empty, 3.90 Å from the Sn.", "relaxation_energy_eV": {"HSE06": 0.14, "DD-r²SCAN": 0.13, "HISS": 0.3, "r²SCAN": 0.09}, "phonon_energy_meV": {"HSE06": 12, "DD-r²SCAN": 12, "HISS": 14, "r²SCAN": 13}, "Huang_Rhys_factor": {"HSE06": 11.0, "DD-r²SCAN": 9.8, "HISS": 21.0, "r²SCAN": 6.5}}], "electron_capture": {"reaction": "Sn_Ga–v_Ga(0) + e⁻ → Sn_Ga–v_Ga(-1)", "centre": "neutral", "energy_released_eV": {"HSE06": 1.05, "DD-r²SCAN": 1.01, "HISS": 1.25, "r²SCAN": 0.77}, "barrier_rests_on_an_extended_curve_in": "HSE06, DD-r²SCAN, HISS and r²SCAN", "barrier_on_the_curves_eV": {"HSE06": 1.27, "DD-r²SCAN": 1.63, "HISS": 0.67, "r²SCAN": 1.1}, "Marcus's_barrier_eV": {"HSE06": 1.55, "DD-r²SCAN": 1.61, "HISS": 0.96, "r²SCAN": 1.39}, "emitted_light_eV": {"HSE06": 0.91, "DD-r²SCAN": 0.88, "HISS": 0.95, "r²SCAN": 0.67}, "absorbed_light_that_frees_the_carrier_eV": {"HSE06": 1.17, "DD-r²SCAN": 1.13, "HISS": 1.46, "r²SCAN": 0.84}, "doubts_on_the_cross_section": "In HSE06 the capture releases over three times its relaxation energy, where one vibration gives far too little, and other routes usually take over. The coupling along the line is very weak, as it is where symmetry forbids it, so other vibrations, or a band just past the edge, may carry the capture.", "direct_multiphonon_cross_section_at_300_K_cm²": {"HSE06": "under 1e-24", "DD-r²SCAN": "under 1e-24", "r²SCAN": "under 1e-24"}, "in_HSE06": {"coupling_eV_per_u½Å": 0.0004, "coupling_taken_at": "Sn_Ga–v_Ga(-1)", "Sommerfeld_factor_at_300_K": 1.0}}, "hole_capture": {"reaction": "Sn_Ga–v_Ga(-1) + h⁺ → Sn_Ga–v_Ga(0)", "centre": "attractive", "energy_released_eV": {"HSE06": 0.3, "DD-r²SCAN": 0.33, "HISS": 0.47, "r²SCAN": 0.19}, "barrier_rests_on_an_extended_curve_in": "HSE06, DD-r²SCAN, HISS and r²SCAN", "barrier_on_the_curves_eV": {"HSE06": 0.1, "DD-r²SCAN": 0.18, "HISS": "0.1 to 0.2, by where the extension begins", "r²SCAN": 0.06}, "Marcus's_barrier_eV": {"HSE06": 0.05, "DD-r²SCAN": 0.09, "HISS": 0.04, "r²SCAN": 0.04}, "emitted_light_eV": {"HSE06": 0.17, "DD-r²SCAN": 0.22, "HISS": 0.25, "r²SCAN": 0.12}, "its_width_at_0_K_eV": {"HSE06": 0.08, "DD-r²SCAN": 0.08, "HISS": 0.09, "r²SCAN": 0.08}, "absorbed_light_that_frees_the_carrier_eV": {"HSE06": 0.44, "DD-r²SCAN": 0.47, "HISS": 0.77, "r²SCAN": 0.28}, "no_cross_section": "No usable electron–phonon coupling was obtained."}, "agreement_between_methods": {"the_level_lies": {"in the gap's lower half": "HSE06, DD-r²SCAN, HISS and r²SCAN"}, "the_lower_barrier_on_the_curves_is": {"the hole's": "HSE06, DD-r²SCAN and r²SCAN"}, "the_electron's_capture_is": {"inverted": "HSE06, DD-r²SCAN, HISS and r²SCAN"}, "the_hole's_capture_is": {"inverted": "HSE06, DD-r²SCAN, HISS and r²SCAN"}, "range_of_λ_among_the_hybrids_as_percent_of_its_mean": 78}, "atoms_in_HSE06": {"orbital_that_takes_the_carrier": "By Löwdin's projections at x = 0.5 and one k-point, which can make like atoms differ, it has 24% on As4 (mostly p) and 19% on As2 (mostly p), and 20% on the half of the atoms that is furthest from the defect.", "bonds_and_near_distances_that_change_most_Å_from_0_to_-1": ["As1–As4 3.549 → 3.391", "As4–As2 3.721 → 3.578", "As1–As2 3.603 → 3.508", "As4–Ga2 2.459 → 2.421", "Ga1–As2 2.450 → 2.415", "As8–Ga2 2.454 → 2.482", "As10–Ga2 2.456 → 2.482", "Ga4–As11 2.457 → 2.480", "As9–Ga3 2.454 → 2.477"], "shortest_distances_between_a_vacancy's_neighbours_Å": ["As–As 3.55 → 3.39 (4.01 in the perfect crystal)", "As–As 3.60 → 3.51 (4.01 in the perfect crystal)", "As–As 3.61 → 3.66 (4.01 in the perfect crystal)", "As–As 3.72 → 3.58 (4.01 in the perfect crystal)", "As–As 3.64 → 3.68 (4.01 in the perfect crystal)", "As–As 3.73 → 3.69 (4.01 in the perfect crystal)"], "columns": "atom | place at x = 0, in Å from the defect's middle | move to x = 1, in Å | moments at x = 0 and 1, in μB | Bader charges likewise", "nearest_atoms": ["Sn1 | -1.38 1.38 -0.05 | -0.01 -0.01 0.00 | 0.01 0.00 | 0.83 0.82", "As1 | 0.23 -0.23 -1.26 | 0.02 0.01 0.02 | 0.02 0.01 | -0.58 -0.55", "As2 | 0.13 -2.70 1.36 | 0.02 0.09 -0.03 | 0.30 0.05 | -0.61 -0.64", "As3 | 2.70 -0.12 1.37 | 0.06 0.09 0.06 | 0.31 0.44 | -0.60 -0.57", "As4 | 2.74 -2.74 -1.29 | -0.07 0.13 0.08 | 0.41 0.04 | -0.59 -0.65", "As5 | -2.91 -0.03 1.52 | 0.00 -0.01 0.02 | 0.00 0.00 | -0.79 -0.80", "As6 | 0.03 2.91 1.52 | -0.02 0.01 -0.01 | 0.00 0.00 | -0.79 -0.80", "As7 | -2.94 2.94 -1.44 | -0.01 0.00 0.01 | 0.00 0.00 | -0.79 -0.80", "Ga1 | -1.36 -1.44 2.85 | -0.01 -0.07 0.01 | 0.03 0.00 | 0.79 0.77", "Ga2 | 4.17 -1.38 -2.75 | -0.01 -0.10 0.01 | 0.03 0.00 | 0.79 0.78", "Ga3 | 1.38 -4.17 -2.75 | 0.09 0.04 0.05 | 0.03 0.01 | 0.79 0.78", "Ga4 | 4.19 -4.19 0.05 | -0.05 0.04 -0.09 | 0.02 0.00 | 0.80 0.78", "As8 | 5.62 0.04 -1.37 | 0.00 -0.02 -0.03 | 0.00 0.00 | -0.81 -0.82", "As9 | -0.04 -5.62 -1.37 | 0.02 0.04 0.01 | 0.00 0.01 | -0.81 -0.82", "As10 | 2.79 0.04 -4.20 | 0.02 -0.02 0.01 | 0.00 0.00 | -0.81 -0.82", "As11 | 5.62 -2.80 1.47 | -0.01 -0.02 -0.03 | 0.00 0.00 | -0.81 -0.82"]}, "curves_in_HSE06": {"columns": "x | Q in u½Å | the cell's energy in eV above its own minimum, of Sn_Ga–v_Ga(0) | of Sn_Ga–v_Ga(-1). Brackets mark a point that the curve leaves out, as one charge's electrons are changing their state there or before it, and a dash one that wasn't obtained.", "points": ["-3.97 | -12.97 | 2.598 | –", "-3.02 | -9.86 | 1.415 | (2.027)", "-2.13 | -6.95 | 0.647 | (1.064)", "-1.11 | -3.64 | 0.156 | (0.380)", "0.00 | 0.00 | 0.000 | (0.129)", "0.25 | 0.82 | 0.007 | 0.098", "0.50 | 1.63 | 0.029 | 0.045", "0.75 | 2.45 | 0.063 | 0.011", "1.00 | 3.26 | 0.111 | 0.000", "1.86 | 6.07 | (0.380) | 0.149", "2.72 | 8.87 | (0.871) | 0.608", "3.59 | 11.72 | – | 1.402", "4.51 | 14.72 | – | 2.594"]}, "host_crystal": {"primitive_cell_Å": ["2.8340 -2.8341 0.0000", "-2.8340 0.0000 -2.8340", "2.8340 2.8341 0.0000"], "supercell_matrix": [[3, 6, 3], [3, 0, 3], [3, 0, -3]], "nearest_image_Å": 17, "means_over_directions_in_r²SCAN": {"optical_permittivity": 11.67, "static_permittivity": 13.6, "mean_longitudinal_optical_phonon_meV": 36}, "masses_of_one_band_and_valley_in_HSE06": {"electron": {"density_of_states": 0.061, "harmonic_mean": 0.061}, "hole": {"density_of_states": 0.58, "harmonic_mean": 0.13}}}, "notes_on_the_results": {"notes_with_values_in_HSE06_unless_they_name_another_method": ["In HSE06, DD-r²SCAN, HISS and r²SCAN the carrier changes its orbital on the defect between the minima. The curves keep to one orbital, so barriers beyond that change are less sure.", "In HISS an atom ended over 0.25 Å from its start, so the values are for another structure than HSE06's.", "In r²SCAN part of the carrier's orbital lies far from the defect's middle, so its values may depend on the cell's size.", "In this host bonds that should be equal can come out slightly unequal. "]}, "run_times": ["HSE06 relaxation and search for lower electronic states in our DFT code, 3 runs (215 atoms): 40 to 45 s each on one H100.", "HSE06 in our DFT code: both charges' relaxations, the points of both curves, and the searches for lower electronic states (215 atoms): 358 s on one H100.", "HSE06 relaxation of the perfect supercell, and band edges in the primitive cell, in our DFT code (216 atoms): 13 s on one H200.", "HSE06 electron–phonon couplings with the band edges in our DFT code (215 atoms): 227 s on one H100.", "DD-r²SCAN in our DFT code: both charges' relaxations, the points of both curves, and the searches for lower electronic states (215 atoms): 420 s on one H100.", "DD-r²SCAN relaxation of the perfect supercell, and band edges in the primitive cell, in our DFT code (216 atoms): 17 s on one H100.", "HISS in our DFT code: both charges' relaxations, the points of both curves, and the searches for lower electronic states (215 atoms): 483 s on one H100.", "HISS relaxation of the perfect supercell, and band edges in the primitive cell, in our DFT code (216 atoms): 24 s on one H100.", "r²SCAN in our DFT code: both charges' relaxations, the points of both curves, and the searches for lower electronic states (215 atoms): 2,611 s on 32 vCPUs (AMD EPYC 9755).", "r²SCAN relaxation of the perfect supercell, and band edges in the primitive cell, in our DFT code (216 atoms): 34 s on 32 vCPUs (AMD EPYC)."]}